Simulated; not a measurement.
{"formula": "Hf2Mn3Ge", "space_group": "R-3m", "property": "optical response and colour of a metal", "method": {"name": "r²SCAN", "program": "dft", "known_error": "In our tests on 21 metals, its reflectance near 633 nm missed the measured one by 4 percentage points in the median, but by 19 to 28 in copper, TiN and AuAl₂, and in an earlier test by 38 in VN."}, "notes": ["The spectrum is that of independent particles, without local fields or spin–orbit coupling. The free electrons' damping isn't calculated, but taken as 0.1 eV. The transitions between bands are smeared by 0.1 eV, and their lifetimes, which would smooth peaks and dips, are left out.", "A reflectance is a flat surface's at normal incidence, and the colour is that of its mirror reflection in daylight. They and ε are means over polarisations. The film is free-standing and has that mean ε, and the sunlight is AM1.5G. The sphere is far smaller than the wavelength, and a value for a range is a mean over photon energy.", "These are the figures of the magnetic order that is given, and can change much with that order. The plasma energy and colour can be far off if the moments are false. Its magnetic order, with its orbitals, has less symmetry than the structure, and so adds to any difference between polarisations. Domains, or warmth, would average that part out.", "The lowest plasmon is taken as the first energy at which ε₁ rises through zero with an ε₂ under 2, or under 5 if that zero is sharp. The strongest peak of energy loss can lie far higher. Over 8 eV ε₁ often grazes zero, so the plasmon can be many eV wide, and another zero could have counted. Its energy hasn't been tested against measurement.", "The remaining notes are on the crystal's structure and ground state.", "r²SCAN can give a metal moments that are too large, or that the real one lacks, and can choose the wrong order.", "r²SCAN's large moments on Mn made several metals' volumes over 5% too large in our tests."], "caution": "The crystal's structure or ground state is in some doubt; see the notes after the results.", "structure": {"cell": {"a": 5.079, "c": 12.687}, "sites": [["Hf", "6c", 0, 0, 0.377], ["Mn", "9d", 0.5, 0, 0.5], ["Ge", "3a", 0, 0, 0]], "relaxed_in": "r²SCAN", "starting_structure": "a calculated one from the Alexandria database"}, "values": {"unscreened_plasma_energy_of_free_electrons_eV": 3.13, "polarisation_of_plasmon_and_onset": "along c", "lowest_plasmon_eV": 18.34, "interband_onset_eV": null, "reflectance_percent": {"450 nm": 49, "550 nm": 52, "633 nm": 56, "650 nm": 57}, "permittivity_at_633_nm": {"ε1": -1.2, "ε2": 22}, "interband_ε2": {"0.5 eV": 53, "0.75 eV": 44, "1 eV": 38, "1.25 eV": 32, "1.5 eV": 27, "2 eV": 21, "3 eV": 14, "5 eV": 10}, "plasmonic_quality_−ε1/ε2_at_633_nm": 0.05, "colour_CIELAB": {"L*": 77, "a*": 2, "b*": 4, "C*": 4}, "sunlight_absorbed_by_an_opaque_piece_percent": 44, "daylight_through_a_10_nm_film_percent": 25, "width_of_hyperbolic_range_eV": null, "absorption_of_a_small_sphere_in_water_um2_per_um3": {"400 to 700 nm": 15, "700 to 1350 nm": 4.6}, "mean_interband_ε2_from_800_to_2500_nm": 38}, "ground_state": {"method": "r²SCAN", "program": "dft", "energy_above_hull_meV_per_atom": 91, "magnetic_order": "ferrimagnetic"}, "notes_on_the_results": {"notes": ["The free electrons' plasma energy is 3.13 eV (3.0 across c and 3.3 along c). The plasmon is given for light polarised along c, where the crystal conducts best. That polarisation's ε₁ first rises through zero at 1.13 eV, but with an ε₂ of 32 that is too damped to count as a plasmon. The lowest zero that is sharp, or has little loss, is the plasmon at 18.34 eV.", "For light polarised along c, the ε₂ of the transitions between bands is already over 1 at 0.3 eV, the lowest energy that is looked at, so no onset is given. A clear window, in which it stays under 1 just above the plasmon, is looked for only where the plasmon lies under 5 eV.", "At 633 nm, by axis, ε is −2.2 + 22i across c and 0.91 + 21i along c. Depending on the polarisation, the reflectance runs from 54 to 59%, a contrast of 5 points.", "The absorption of a small sphere of it in water has no strong, clear peak between 0.5 and 5 eV, but rises to 48 μm² per μm³ by 5 eV. The sphere's plasmon needs ε₁ near −3.5 and a small ε₂.", "From 2.82 eV to 4.44 eV, ε₁ is negative for one polarisation and positive for another, and that is the widest of several such stretches. But to count as hyperbolic it has to be larger in size than ε₂ in both, and no such range is 0.05 eV wide. Within that stretch it comes nearest at 3.28 eV, where ε is 1.5 + 12i across c and −2.2 + 13i along c.", "The order of its spins splits polarisations that the structure makes alike, so its contrast between polarisations and any hyperbolic range may owe something to that order, and aren't given as values.", "The remaining notes are on the crystal's structure and ground state.", "Another structure of this formula, one from Alexandria in space group P6_3/mmc, lies 41 meV per atom below the crystal.", "A non-collinear magnetic order, of which none was calculated, is likely to be lower.", "In its magnetic order, a distortion strains the crystal by up to 1.7% and shifts atoms by up to 0.02 Å, which is averaged out in the structure that is given."]}, "run_times": {"this_property": ["r²SCAN single point with independent-particle optics (6 atoms, 945 k-points, 112 bands, k·p interpolation between the k-points, spin-polarised): 2.7 min on 16 vCPUs (Intel Xeon)."]}}